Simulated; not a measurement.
{"formula": "InN", "space_group": "F-43m", "property": "effective masses", "method": {"name": "HSE06 with spin–orbit coupling and without phonons, as the bare bands' conductivity masses, averaged over each edge's carriers at 300 K", "program": "dft"}, "caution": "Some of these results are doubtful; see the notes after them.", "structure": {"cell": {"a": 4.999}, "sites": [["In", "4a", 0, 0, 0], ["N", "4c", 0.25, 0.25, 0.25]], "relaxed_in": "r²SCAN", "starting_structure": "a calculated one from the Open Quantum Materials Database"}, "values": {"electron_mass_mₑ": 0.059, "electron_density_of_states_mass_mₑ": 0.052, "effective_density_of_conduction_states_at_300_K_per_cm3": 3e+17, "hole_mass_mₑ": 1.0, "hole_density_of_states_mass_mₑ": 2.2, "effective_density_of_valence_states_at_300_K_per_cm3": 8.3e+19}, "measured": ["Measured: electron mass 0.04 m_e (zincblende)."], "ground_state": {"method": "r²SCAN", "program": "dft", "energy_above_hull_meV_per_atom": 13, "magnetic_order": "none"}, "notes_on_the_results": {"notes": ["Electrons at 300 K, from the DFT code's levels in HSE06, with spin–orbit coupling. The sums are on a k-mesh of 1,149,984 points, which is filled where there are carriers. HSE06's levels were found at 22 distinct points, and give a gap of 0.48 eV. The electrons lie in one valley at Γ.", "Over all their valleys, the conductivity mass is 0.059 mₑ in all directions. The density-of-states mass is 0.052 mₑ, and so the complexity factor is 0.8, which is that mass over the conductivity mass's harmonic mean in all three directions, both unrounded, to the power 3/2. Among the calculated states within 0.1 eV of the edge, the next band lies at least 9.67 eV higher at the same wavevector.", "The least direct gap is only 0.48 eV. Light masses often go nearly as that gap, and then share HSE06's error in it. Their mean at 300 K can be well above the mass at the edge itself.", "Holes at 300 K, from the DFT code's levels in HSE06, with spin–orbit coupling. The sums are on a k-mesh of 296,352 points, which is filled where there are carriers. HSE06's levels were found at 259 distinct points, and give a gap of 0.48 eV. The holes lie in one valley at Γ.", "Over all their valleys, the conductivity mass is 1.01 mₑ in all directions. The density-of-states mass is 2.23 mₑ, and so the complexity factor is 3.3, which is that mass over the conductivity mass's harmonic mean in all three directions, both unrounded, to the power 3/2. Somewhere among the calculated states within 0.1 eV of the edge, the band meets the next.", "The remaining notes are on the crystal's structure and ground state.", "The crystal lies 13 meV per atom above another structure of this formula, a measured one (COD 1010169) in space group P6_3mc.", "The ground state's bands, in r²SCAN, touch or overlap only slightly, and that functional can close a real gap."], "on_the_method": {"known_error": "We have no test on so narrow a gap, and in our tests on 15 crystals without moments and with gaps over 1 eV, HSE06's electron masses were typically 10% from the measured ones, while holes' are less sure."}}, "run_times": {"this_property": ["HSE06 single point (2 atoms, 8×8×8 k-mesh): 4 s on 16 vCPUs (Intel Xeon).", "HSE06 single point with band energies (2 atoms, 8×8×8 k-mesh, bands at 2 k-points): 5 s on 16 vCPUs (Intel Xeon).", "r²SCAN single point with band energies, 2 runs (2 atoms, 6×6×6 k-mesh, bands at 36 k-points): 1 to 3 s each on 4 vCPUs.", "HSE06+SOC single point with band energies, 19 runs (2 atoms, 6×6×6 k-mesh): from 15 s (bands at 3 k-points) to 9.4 min (bands at 112 k-points) on 16 vCPUs, summing to 26 min.", "Together these used 6.9 vCPU-hours."]}}